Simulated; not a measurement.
{"what": "the Mg 2p and O 1s XPS lines at a defect", "defect": "Mg in place of Al", "place": "2.5 Å from the electrode's outer plane at interface 1", "stack": "amorphous Al₂O₃ between Mo(110) electrodes with 6.2 more O per nm²", "series": ["XPS lines: Impurities in place of the oxide's cation at interface 1, in a stack of amorphous Al₂O₃ between Mo(110) electrodes with 6.2 more O per nm², by the element"], "model": "The clean cell has 259 atoms and an area of 112 Å², with sides of 10.3 and 10.9 Å. It repeats the electrode and the oxide with no vacuum, so it's a shorted capacitor with two interfaces, whose outer planes of metal are 19.3 Å apart. The electrode is 5 atomic planes of bcc Mo(110). It has r²SCAN's lattice. The oxide has 7 O atoms beyond its formula for each interface. So thin a glass lies partly in layers along the electrodes. The learned potential PET-MAD melted the oxide and cooled it over 19 ps to its bulk's density, with springs that kept the electrode whole and the layers from mixing. r²SCAN took one of 3 such stacks, in which less space charge was frozen than in the lowest, tried 14 local disturbances on it (none of the last round lowered it by over 0.06 eV), and relaxed its atoms and period. It is one model, and a real interface has many structures. A barrier comes from a straight line through the oxide's inner potentials, extended towards the metal, though in a glass they can bend. ", "method": "XPS binding energies by ΔSCF in VASP 6.6.1, with plane waves to 420 eV and PAW potentials, in the meta-GGA r²SCAN, the meta-GGA LAK and the GGA PBEsol, each self-consistent. A binding energy is the total energy with one core electron taken from one atom, less the ground state's, with the atoms held. The valence electrons relax about the hole. The hole is spherical and has no spin, and the other core electrons are frozen, so there are no multiplets, spin–orbit splittings, satellites or widths. The structures were relaxed beforehand in our DFT code's r²SCAN. The runs have the one k-point (¼, ¼, 0), 0.2 eV of Gaussian smearing and no spin. The electron goes to the Fermi level, so the cell stays neutral. The hole's periodic images are removed by this study's own model of a Gaussian charge between grounded plates, with the oxide's calculated optical permittivity. The metal's electrons screen the hole, partly on its own atom, whose gain is counted in the bands within about 1 eV of the Fermi level. Holes are made only in the metal and within about 5.5 Å of it, since in so small a cell a further one and its images can pull the oxide's conduction band down to the Fermi level. The defect has the lowest form that a search found near its site, from starts that were built by rule or proposed by learned potentials. It's named as it was built, and its bonds show what it became. Only a few of the added and near atoms have a hole. Most near ones were picked for a bond to an added atom or for the largest change of their potential in our DFT code, so they aren't typical. The Fermi level sets its charge. Its own images are removed by that model too, with the static permittivity and a charge that is fitted to the far atoms' levels. The PAW files are Al_GW, Mg_GW, Mo_sv and O. Where mixing didn't settle, a run went on by direct minimisation, and any error from FEXCP is that first try's.", "known_errors": "Against measurements, this study's HSE06 values (r²SCAN's at metals) were off on average by 0.32 eV (28.4%) in 55 shifts of atoms at interfaces or defects (with the right sign in 50 of the 51 of 0.3 eV or more), 0.33 eV (12.1%) in 16 shifts between layers (with the right sign in 16 of the 16 of 0.3 eV or more) and 0.42 eV (42% of a typical shift of 1 eV) in 38 lines counted from another element's or from a metal's Fermi level. Our marks are 25% with nine right signs in ten for each of the first two groups, and 0.5 eV for the third. By those, the first misses. Without GeO₂'s values, whose miss led us to change Ge's PAW file, the first group was 0.29 eV (26.6%) off, and the first misses. 49 more measured values have no calculated one. A measured peak's assignment to a bonding is itself often inferred, and some were measured on another shell, as Ga's and Ge's 3d. Of the shifts in the first two groups, O's 12 were 0.50 eV (32.1%) off. As a test of the frozen core, HSE06's shifts between gas molecules were set against all-electron ΔSCF in PySCF: Mg 2p was, in one shift, 0.18 eV (11%) too large; O 1s was, on average over 15 shifts, 0.02 eV (1%) off. The oxide's binding energies include this model's interface dipole, and are probably too high: against 18 measurements, such stacks' barriers for electrons in our DFT code's HSE06 were 0.8 eV off on average (25%) with oxidised interfaces and 1.3 eV (42%) with stoichiometric ones, mostly too low. In r²SCAN, in two stacks on Ru, a 4 × 4 mesh of k-points lowered the metal's line by 0.12 to 0.13 eV, which can be most of a metal atom's shift, and six of the oxide's by up to 0.06 eV (6% of a shift of 1 eV). In four stacks, twice the area moved eight of the oxide's lines by −0.07 to +0.12 eV. It raised most those whose hole draws part of an electron into the oxide, as happens where the barrier is low. ", "conventions": "A shift is positive where the binding energy is higher, and counts from a layer's mean line in the clean stack: O 1s from that of the amorphous Al₂O₃. A mean line is that of the layer's regular inner atoms, with their mean initial state and the mean screening of up to three of them. In the oxide they are those 3 to 5.5 Å from the metal, which screens them more than it would a thick film, and so unevenly that this zero is uncertain by a few tenths of an eV. A shift's initial-state part is that of the core's Kohn–Sham level in the ground state, and its final-state part is the rest, which comes from how the hole is screened. Each binding energy is calculated as a difference from the same line in a gas, and put on an absolute scale by the measured Mg 2p at 57.64 eV in Mg (as given in de Jesus Oliveira Araújo, J. Mol. Model., 32, 408, 2026) and O 1s at 539.9 eV in H₂O (as given in Huang, J. Chem. Theory Comput., 20, 7990, 2024). A shift uses no measured value. Bader charges are our DFT code's, in r²SCAN, without the hole. Atoms keep their numbers in the clean stack. A depth counts from the plane that divides two layers, which an interface's own atoms can lie on either side of. Added atoms follow the last. A change is an atom's binding energy with the defect, less its own in the clean stack. Places in Å count from the defect's centre, with z across the layers.", "mean_lines_of_the_clean_stack": [{"line": "O 1s", "layer": "amorphous Al₂O₃", "inner_atoms": 34, "of_which_a_hole_counts_in_the_mean": 3, "shift_eV": "the zero", "O 1s binding energy from the Fermi level, eV": {"r²SCAN": 531.95, "LAK": 531.96, "PBEsol": 531.96}, "standard_deviation_of_their_initial_state_shifts_in_PBEsol_eV": 0.45, "part of the line that is screening by the other layers, in the continuum model, eV": -0.55}], "the_same_atoms_in_the_clean_stack": [{"atom": "O214", "place": "3.8 Å into the amorphous Al₂O₃ from the electrode's outer plane at interface 1", "bonds_angstrom": {"Al226": 1.761, "Al113": 1.802, "Al222": 1.879}, "bond_angles_degrees": [97, 122, 135], "bader_charge": -1.72, "O 1s shift, eV": {"r²SCAN": -0.15, "LAK": -0.17, "PBEsol": -0.11}, "parts_of_PBEsol's_shift_eV": {"initial_state": -0.24, "final_state": 0.13}, "O 1s binding energy from the Fermi level, eV": {"r²SCAN": 531.8, "LAK": 531.79, "PBEsol": 531.85}, "its_gain_of_electrons_with_the_hole_in_r²SCAN": 0.0}, {"atom": "O227", "place": "3.2 Å into the amorphous Al₂O₃ from the electrode's outer plane at interface 1", "bonds_angstrom": {"Al225": 1.723, "Al113": 1.843, "Al222": 1.894}, "bond_angles_degrees": [95, 120, 143], "bader_charge": -1.71, "O 1s shift, eV": {"r²SCAN": -0.6, "LAK": -0.63, "PBEsol": -0.55}, "parts_of_PBEsol's_shift_eV": {"initial_state": -0.48, "final_state": -0.07}, "O 1s binding energy from the Fermi level, eV": {"r²SCAN": 531.35, "LAK": 531.34, "PBEsol": 531.41}, "its_gain_of_electrons_with_the_hole_in_r²SCAN": 0.0}], "with_the_defect": [{"place": "2.5 Å into the amorphous Al₂O₃ from the electrode's outer plane at interface 1", "new_bonds_angstrom": {"O97–Mg260": 1.96, "O150–Mg260": 2.33, "O214–Mg260": 1.93, "O227–Mg260": 1.98, "O251–Mg260": 2.05}, "broken_bonds_angstrom": {"O147–Al217": 2.56}, "atoms_with_a_hole": [{"atom": "Mg260", "which": "added", "place": "2.5 Å into the amorphous Al₂O₃ from the electrode's outer plane at interface 1", "bonds_angstrom": {"O214": 1.934, "O97": 1.962, "O227": 1.978, "O251": 2.054, "O150": 2.327}, "bader_charge": 1.75, "Mg 2p binding energy from the Fermi level, eV": {"r²SCAN": 49.35, "LAK": 49.62, "PBEsol": 49.17}, "its_gain_of_electrons_with_the_hole_in_r²SCAN": 0.03}, {"atom": "O214", "which": "bonded to the added Mg", "place": "3.8 Å into the amorphous Al₂O₃ from the electrode's outer plane at interface 1", "bonds_angstrom": {"Al226": 1.733, "Al222": 1.838, "Mg260": 1.934}, "bond_angles_degrees": [96, 117, 138], "bader_charge": -1.7, "O 1s shift, eV": {"r²SCAN": -1.07, "LAK": -1.08, "PBEsol": -0.98}, "parts_of_PBEsol's_shift_eV": {"initial_state": -1.11, "final_state": 0.13}, "O 1s binding energy from the Fermi level, eV": {"r²SCAN": 530.88, "LAK": 530.88, "PBEsol": 530.98}, "its_gain_of_electrons_with_the_hole_in_r²SCAN": 0.0, "change_eV": {"r²SCAN": -0.92, "LAK": -0.91, "PBEsol": -0.87}, "parts_of_PBEsol's_change_eV": {"initial_state": -0.87, "final_state": 0.0}}, {"atom": "O227", "which": "bonded to the added Mg", "place": "3.3 Å into the amorphous Al₂O₃ from the electrode's outer plane at interface 1", "bonds_angstrom": {"Al225": 1.699, "Al222": 1.852, "Mg260": 1.978}, "bond_angles_degrees": [94, 115, 148], "bader_charge": -1.7, "O 1s shift, eV": {"r²SCAN": -1.42, "LAK": -1.43, "PBEsol": -1.33}, "parts_of_PBEsol's_shift_eV": {"initial_state": -1.28, "final_state": -0.05}, "O 1s binding energy from the Fermi level, eV": {"r²SCAN": 530.53, "LAK": 530.53, "PBEsol": 530.63}, "its_gain_of_electrons_with_the_hole_in_r²SCAN": 0.0, "change_eV": {"r²SCAN": -0.82, "LAK": -0.8, "PBEsol": -0.78}, "parts_of_PBEsol's_change_eV": {"initial_state": -0.8, "final_state": 0.02}}], "near_atoms_angstrom": {"Mg260": [0.0, 0.0, 0.0], "O214": [0.66, -1.18, 1.38], "O97": [0.23, 1.81, 0.73], "O227": [-1.74, -0.48, 0.81], "O251": [1.63, 0.0, -1.24], "O150": [-0.57, -1.82, -1.33], "Al222": [-1.0, -1.72, 1.97], "Mo67": [0.8, 1.28, -2.61], "Al225": [-3.02, 0.59, 0.47], "Al226": [2.22, -0.84, 2.05], "Mo70": [1.12, -1.57, -2.53], "O168": [2.82, 0.7, 1.37], "Mo71": [-1.71, -0.75, -2.62], "Al142": [1.81, 2.25, 1.48], "O247": [-3.07, 0.76, -1.33], "Al217": [-0.48, 3.35, 1.25], "Mo80": [-1.75, 2.02, -2.5]}, "PBEsol's initial-state changes of the near atoms' lines, with no hole, eV": {"O214 1s": -0.87, "O97 1s": -0.58, "O227 1s": -0.8, "O251 1s": -0.18, "O150 1s": -0.1, "Al222 2p": -0.48, "Mo67 3d": 0.0, "Al225 2p": -0.51, "Al226 2p": -0.36, "Mo70 3d": 0.06, "O168 1s": -0.2, "Mo71 3d": 0.01, "Al142 2p": -0.2, "O247 1s": -0.04, "Al217 2p": -0.48, "Mo80 3d": -0.01}}], "agreement_of_the_functionals_on_the_changes": {"margin": 0.1, "all methods": {"on_each_atom's_sign": {"agree": 2, "disagree": 0}, "on_each_pair's_order": {"agree": 0, "disagree": 0, "too_close_to_tell": 1}}, "LAK against r²SCAN": {"on_each_atom's_sign": {"agree": 2, "disagree": 0}, "on_each_pair's_order": {"agree": 0, "disagree": 0, "too_close_to_tell": 1}, "mean_difference": 0.015, "mean_absolute_difference_as_percent_of_the_mean_size": 1.7, "mean_absolute_difference_in_changes_between_atoms_as_percent_of_their_mean_size": 10.0}, "PBEsol against r²SCAN": {"on_each_atom's_sign": {"agree": 2, "disagree": 0}, "on_each_pair's_order": {"agree": 0, "disagree": 0, "too_close_to_tell": 1}, "mean_difference": 0.045, "mean_absolute_difference_as_percent_of_the_mean_size": 5.2, "mean_absolute_difference_in_changes_between_atoms_as_percent_of_their_mean_size": 10.0}}, "median minutes for one hole on 32 CPUs, with each functional starting from the last one's orbitals": {"PBEsol": 8.3, "r²SCAN": 5.6, "LAK": 5.1}, "run_times": ["single points of the ground state in VASP, in PBEsol, then r²SCAN, then LAK, 2 runs (259 atoms): 910 to 1,303 s each on 32 vCPUs (AMD EPYC).", "single points with a core hole in VASP, in PBEsol, then r²SCAN, then LAK, 8 runs (259 atoms): 771 to 1,773 s each on 32 vCPUs (AMD EPYC, Intel Xeon)."]}